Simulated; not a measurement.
{"material": "amorphous Nb₇₈La₈Ta₈Si₆ oxide", "family": "optical oxide films and glasses", "design": {"base": "Nb", "second": "La", "second_percent": 8, "third": "Si", "third_percent": 6, "fourth": "Ta", "fourth_percent": 8}, "nominal_atomic_percent": {"La": 2.36, "Nb": 23.01, "O": 70.5, "Si": 1.77, "Ta": 2.36}, "method": "One cell of this glass, which learned potentials quenched from the melt and DFT then relaxed. One cell's values scatter about the glass's. Springs kept the hot anions from pairing. So fast a quench leaves more disorder than a real glass has, and the composition may really crystallise or unmix. VASP then calculated the cells in r²SCAN+rVV10 at one k-point, without spin. A learned potential proposes how the ions follow a strain or a field, and directions in which it slides are pinned. That can leave one cell's modulus a fifth too high. The moduli are Voigt's averages, an upper bound. Neighbours are counted within 1.32 times the cation's usual distance to its three nearest anions, and their means are over the cations. The mean bond length averages each kind of bond's median. The formation energy is from the elements' crystals and molecules, with no correction. The electrons' responses are plain r²SCAN's. The spectrum is of independent electrons on a finer mesh, with the empty bands raised by HSE06's shift. Tauc's line is fitted where α is 30,000 to 200,000 per cm, and no gap is given where it ends well below the cells' lowest transitions. The index is at 633 nm, from ε∞ in a finite field, with that spectrum's dispersion.", "check_against_measurements": {"summary": "Against measurements on dense films and bulk glasses of oxides and oxynitrides, this method's mean error, and its root-mean-square error in a change, were: density 1% low and 5% (45 cases); Young's modulus 18% low and 21% (29 cases); index 1% high and 3% (34 cases); dielectric constant κ 3% low and 37% (76 cases); Tauc gap 13% low and 23% (31 cases, and 1 with no value). Over amorphous materials of all sorts, they were 1% high and 2% for 50 bond lengths, and 1% high and 13% for 53 coordination numbers. No formation energy or thermal conductivity was compared.", "properties": {"density": {"bar": "met", "least_change_taken_as_resolved": "12%"}, "Young's modulus": {"bar": "missed, with an error in a change of 21% (23% among films), against a bar of 11% and 64% for predicting no change", "least_change_taken_as_resolved": "26%"}, "refractive index": {"bar": "missed, with an error in a change of 4.1% among films, against a bar of 3.5% and 19% for predicting no change", "least_change_taken_as_resolved": "7%"}, "dielectric constant κ": {"bar": "missed, with an error in a change of 37% (45% among films), against a bar of 15% and 90% for predicting no change", "least_change_taken_as_resolved": "57%"}, "Tauc gap": {"bar": "missed, with an error in a change of 23%, against a bar of 9% and 39% for predicting no change", "least_change_taken_as_resolved": "26%"}, "mean bond length": {"bar": "missed, with an error in a change of 2.7% among films, against a bar of 2% and 22% for predicting no change", "least_change_taken_as_resolved": "4%"}, "mean coordination number": {"bar": "missed, with an error in a change of 13% (15% among films), against a bar of 10% and 69% for predicting no change", "least_change_taken_as_resolved": "17%"}}}, "atoms_in_the_cell": {"La": 2, "Nb": 24, "O": 72, "Si": 2, "Ta": 2}, "density_g_per_cm3": 4.299, "youngs_modulus_gpa": 57.932, "mean_coordination": 5.533, "mean_bond_length_angstrom": 1.987, "formation_energy_ev_per_atom": -2.907, "bulk_modulus_gpa": 44.173, "shear_modulus_gpa": 22.605, "failures": [], "structure_from_the_learned_potential": {"cubic_cell_side_angstrom": 11.605, "positions_angstrom": {"La": [[2.496, 2.057, 10.926], [8.532, 3.529, 7.926]], "Nb": [[5.07, 5.494, 8.0], [10.854, 3.728, 0.237], [7.005, 2.034, 11.338], [3.267, 2.426, 7.339], [10.859, 10.253, 6.087], [5.716, 0.803, 7.991], [2.104, 8.982, 3.984], [5.464, 9.662, 5.724], [10.086, 0.615, 0.366], [7.923, 9.185, 7.794], [8.875, 2.296, 2.797], [1.639, 3.783, 3.182], [0.134, 2.153, 5.472], [1.46, 7.324, 9.655], [9.95, 4.663, 4.325], [2.982, 6.445, 1.417], [2.585, 0.842, 2.59], [6.017, 0.096, 2.701], [0.154, 3.906, 8.834], [6.153, 7.599, 10.758], [8.195, 9.241, 1.804], [5.098, 8.193, 2.446], [7.58, 10.612, 10.574], [9.711, 6.68, 9.868]], "O": [[8.906, 7.743, 8.171], [10.467, 6.45, 3.962], [11.221, 3.885, 2.024], [4.58, 4.531, 9.617], [4.457, 6.741, 6.659], [4.513, 6.37, 2.567], [2.368, 7.633, 5.314], [6.662, 9.169, 9.42], [8.615, 0.851, 10.706], [1.647, 0.407, 9.423], [9.114, 2.557, 0.766], [6.918, 7.884, 2.496], [9.93, 2.5, 4.379], [2.344, 2.688, 1.766], [9.924, 0.681, 2.234], [9.897, 5.323, 8.623], [3.743, 4.78, 0.655], [2.861, 8.247, 2.247], [10.88, 0.468, 5.678], [0.252, 4.05, 4.704], [11.548, 1.753, 0.167], [8.186, 7.333, 10.661], [4.48, 1.217, 6.511], [4.45, 1.158, 2.751], [10.138, 5.445, 11.304], [7.314, 1.575, 3.33], [8.802, 10.323, 9.244], [9.725, 8.274, 2.274], [6.769, 0.392, 0.941], [6.889, 9.226, 0.244], [0.853, 5.679, 8.881], [11.197, 10.904, 11.037], [5.16, 10.139, 2.121], [6.69, 3.425, 0.948], [6.306, 0.344, 9.879], [1.095, 1.762, 3.741], [6.136, 10.687, 7.352], [8.997, 10.382, 0.446], [9.001, 10.257, 6.706], [11.225, 7.861, 9.932], [2.982, 3.834, 4.254], [2.214, 6.752, 11.222], [4.736, 7.837, 0.443], [1.811, 2.997, 8.655], [4.958, 2.317, 11.271], [3.824, 9.333, 6.678], [4.003, 4.078, 7.053], [7.799, 10.479, 2.998], [10.357, 3.081, 9.742], [10.154, 8.94, 4.829], [2.333, 0.204, 0.962], [6.851, 8.54, 6.204], [7.17, 3.208, 9.934], [5.211, 7.043, 9.249], [2.394, 7.563, 8.018], [7.068, 1.787, 7.42], [6.35, 5.828, 11.381], [0.517, 8.391, 3.175], [2.569, 10.788, 3.605], [11.134, 3.109, 7.127], [11.501, 10.113, 7.877], [9.059, 4.73, 5.832], [1.877, 9.219, 10.027], [5.824, 11.074, 4.602], [4.544, 8.705, 4.242], [8.657, 4.207, 3.022], [4.125, 1.712, 8.884], [1.683, 5.609, 2.376], [0.932, 9.831, 5.331], [0.856, 3.966, 10.893], [1.749, 1.797, 6.311], [6.746, 5.101, 7.655]], "Si": [[3.243, 7.8, 6.675], [10.612, 8.005, 3.604]], "Ta": [[5.274, 4.255, 11.378], [0.663, 10.535, 9.576]]}}, "structure_relaxed_by_dft": {"cubic_cell_side_angstrom": 11.634, "positions_angstrom": {"La": [[2.458, 2.034, 10.947], [8.536, 3.532, 7.924]], "Nb": [[5.077, 5.507, 8.063], [10.829, 3.735, 0.221], [7.004, 2.026, 11.377], [3.252, 2.435, 7.381], [10.902, 10.269, 6.093], [5.681, 0.791, 8.052], [2.15, 9.022, 4.031], [5.494, 9.704, 5.762], [10.091, 0.606, 0.342], [7.976, 9.224, 7.803], [8.89, 2.298, 2.79], [1.633, 3.809, 3.158], [0.12, 2.18, 5.484], [1.506, 7.353, 9.692], [9.982, 4.683, 4.289], [2.989, 6.5, 1.445], [2.564, 0.854, 2.592], [6.023, 0.092, 2.72], [0.126, 3.94, 8.875], [6.205, 7.581, 10.796], [8.228, 9.28, 1.818], [5.139, 8.182, 2.485], [7.579, 10.625, 10.59], [9.789, 6.716, 9.846]], "O": [[9.023, 7.817, 8.171], [10.497, 6.473, 3.924], [11.209, 3.882, 2.007], [4.567, 4.557, 9.693], [4.506, 6.753, 6.701], [4.511, 6.398, 2.655], [2.396, 7.642, 5.346], [6.716, 9.163, 9.434], [8.619, 0.857, 10.724], [1.559, 0.383, 9.416], [9.119, 2.56, 0.75], [6.97, 7.907, 2.503], [9.965, 2.499, 4.357], [2.348, 2.7, 1.747], [9.928, 0.684, 2.214], [9.904, 5.335, 8.614], [3.792, 4.833, 0.738], [2.908, 8.287, 2.249], [10.952, 0.466, 5.69], [0.247, 4.068, 4.69], [11.543, 1.759, 0.128], [8.247, 7.332, 10.625], [4.445, 1.182, 6.573], [4.447, 1.142, 2.739], [10.198, 5.47, 11.296], [7.328, 1.577, 3.331], [8.821, 10.392, 9.254], [9.804, 8.365, 2.265], [6.771, 0.38, 0.938], [6.93, 9.22, 0.234], [0.791, 5.728, 8.938], [11.194, 10.907, 11.066], [5.211, 10.148, 2.151], [6.706, 3.427, 0.96], [6.291, 0.32, 9.932], [1.096, 1.782, 3.734], [6.139, 10.714, 7.39], [8.989, 10.423, 0.428], [9.049, 10.319, 6.715], [11.293, 7.93, 9.963], [2.98, 3.862, 4.221], [2.244, 6.762, 11.263], [4.801, 7.807, 0.486], [1.781, 3.022, 8.653], [4.936, 2.337, 11.318], [3.843, 9.347, 6.709], [4.04, 4.071, 7.119], [7.838, 10.518, 3.014], [10.331, 3.115, 9.757], [10.214, 8.963, 4.831], [2.294, 0.209, 0.962], [6.902, 8.589, 6.219], [7.164, 3.181, 9.966], [5.203, 7.06, 9.314], [2.435, 7.532, 8.05], [7.019, 1.804, 7.493], [6.416, 5.808, 11.38], [0.578, 8.397, 3.204], [2.576, 10.826, 3.597], [11.153, 3.1, 7.145], [11.523, 10.073, 7.884], [9.119, 4.725, 5.817], [1.917, 9.243, 10.03], [5.833, 11.112, 4.619], [4.57, 8.747, 4.274], [8.671, 4.21, 3.002], [4.086, 1.694, 8.941], [1.667, 5.642, 2.363], [0.969, 9.852, 5.354], [0.823, 3.947, 10.889], [1.764, 1.877, 6.284], [6.774, 5.129, 7.772]], "Si": [[3.28, 7.805, 6.702], [10.682, 8.037, 3.594]], "Ta": [[5.279, 4.261, 11.446], [0.62, 10.507, 9.597]]}}, "run_times": ["melt and quench on the learned potential PET-MAD-S 1.6 (with VASP's single points, to correct its pressure), 6 runs (99 to 102 atoms): 3,973 to 7,757 s each on 4 vCPUs (AMD EPYC, Intel Xeon).", "r²SCAN+rVV10 relaxation in VASP, 6 runs (99 to 102 atoms): 760 to 2,046 s each on 16 vCPUs (AMD EPYC, Intel Xeon).", "r²SCAN response to a field in VASP, 4 runs (99 to 102 atoms): 2,176 to 4,340 s each on 16 vCPUs (AMD EPYC, Intel Xeon).", "r²SCAN response to a field in VASP (again, by damped steps, as the Born charges had missed their sum rule), 4 runs (99 to 102 atoms): 5,852 to 8,224 s each on 16 vCPUs (AMD EPYC).", "r²SCAN+rVV10 force constants in VASP, 4 runs (99 to 102 atoms): 646 to 1,356 s each on 16 vCPUs (AMD EPYC, Intel Xeon).", "r²SCAN+rVV10 elastic constants in VASP, 6 runs (99 to 102 atoms): 994 to 2,352 s each on 16 vCPUs (AMD EPYC, Intel Xeon).", "HSE06 levels in VASP, 4 runs (99 to 102 atoms): 285 to 461 s each on 16 vCPUs (AMD EPYC, Intel Xeon).", "r²SCAN optical spectrum in VASP, 4 runs (99 to 102 atoms): 852 to 1,741 s each on 16 vCPUs (AMD EPYC, Intel Xeon)."]}